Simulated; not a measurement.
{"formula": "CaPb3", "space_group": "Pm-3m", "property": "electron–phonon coupling and superconductivity", "method": {"name": "Harmonic phonons and their coupling to the electrons by linear response in PBEsol, with spin–orbit coupling, and then the isotropic Eliashberg equations, with an assumed μ* of 0.13, the conventional value (arXiv:cond-mat/9604124), which we take at the phonons' root mean square energy", "program": "dft", "known_error": "In our tests on 11 heavy superconductors it gave 0.4 to 3.4 times the measured transition temperatures, and typically 0.8 times."}, "notes": ["The mesh of phonons stands for a supercell 17 Å wide. The electrons' smearing of 0.4 eV, with which the phonons were calculated, can hide a weak charge-density wave. For the sums over the Fermi surface, the phonons and their coupling were interpolated onto a much denser mesh.", "A transition temperature of zero means that none was found down to 0.1 K.", "Our own script gets the gap at 0 K, which is Δ and not 2Δ, from the isotropic transition by Mitrović's fit, the coherence length from that gap, and the penetration depth from λ and the plasma energy, as means over directions for a crystal without defects.", "It's in PBEsol since we don't run r²SCAN's linear response with spin–orbit coupling."], "caution": "Some of these results are doubtful; see the notes after them.", "values": {"electron_phonon_coupling_lambda": 0.42, "lambda_by_the_element_that_moves": {"Ca": 0.05, "Pb": 0.36}, "three_lowest_branches_share_of_lambda_percent": 29, "most_strongly_coupled_share_of_the_zone_that_gives_half_of_lambda_percent": 35, "superconducting_temperature_K": 0.17, "superconducting_temperature_at_other_mu_star_K": {"0.10": 0.38, "0.16": 0}, "superconducting_temperature_anisotropic_K": 0.15, "superconducting_temperature_by_mcmillans_formula_K": 0.19, "superconducting_temperature_by_allen_and_dynes_formula_K": 0.2, "superconducting_gap_meV": 0.026, "london_penetration_depth_nm": 68, "coherence_length_nm": 4000, "sommerfeld_coefficient_with_phonon_enhancement_mJ_per_K2_per_mol_of_formula_units": 3.6, "states_of_both_spins_at_fermi_level_per_eV_per_atom": 0.27, "plasma_energy_eV": 3.5, "root_mean_square_fermi_speed_1e6_m_per_s": 0.7, "coupling_weighted_logarithmic_mean_phonon_energy_meV": 6.9, "coupling_weighted_root_mean_square_phonon_energy_meV": 8.4, "lambda_times_mean_square_phonon_energy_meV2": 29, "phonon_energy_below_which_half_of_lambda_lies_meV": 6.7, "highest_phonon_energy_meV": 19}, "measured": ["Measured: superconducting temperature 0.4 K (L1_2).", "Measured: superconducting temperature 0.84 K (L1_2)."], "structure": {"cell": {"a": 4.914}, "sites": [["Ca", "1a", 0, 0, 0], ["Pb", "3c", 0, 0.5, 0.5]], "relaxed_in": "r²SCAN", "starting_structure": "a measured one from the Crystallography Open Database"}, "ground_state": {"method": "r²SCAN", "program": "dft", "energy_above_hull_meV_per_atom": 0, "magnetic_order": "none"}, "notes_on_the_results": {"notes": ["A separate calculation in r²SCAN, without spin–orbit coupling, found an imaginary harmonic phonon, of 2.9i meV. So the crystal may distort, or its softest phonons may depend much on the method or the meshes, and these values may be well off.", "The values aren't for the structure given, but for the one to which it relaxes again in PBEsol without spin–orbit coupling, where its volume is 3.2% smaller.", "The anisotropic transition temperature is from equations that let the gap vary over the Fermi surface, and follow the density of states away from the Fermi level. At a quarter of that temperature, the middle 90% of the states at the Fermi level have gaps of 0.021 to 0.026 meV, a spread of 22% of their mean. With a transition under 1 K, that spread is unsure, and isn't among the values.", "With an eighth of the points on the mesh for the Fermi surface, λ comes out 1% lower, and the transition within 0.1 K. The full mesh's density of states is within 3% of the converged one. There were 2 runs, in which the phonons' mesh, the k-points and the Fermi surface's mesh stood for supercells of the following widths. At 15, 44 and 97 Å, the softest phonons depended much on their interpolation, and λ was 0.41. The run at 17, 34 and 118 Å gave this result.", "The remaining notes are on the crystal's structure and ground state.", "Learned potentials relaxed some other structures of this formula and put them higher, and DFT didn't calculate them, so one may still be lower."]}, "run_times": {"this_property": ["PBEsol single point (4 atoms, 5×5×5 k-mesh): 5 s on 4 vCPUs (Intel Xeon).", "PBEsol relaxation, 2 runs (4 atoms, 4 steps): 12 s (500 k-points) and 12 s (2,048 k-points) on 4 vCPUs (Intel Xeon).", "PBEsol+SOC DFPT electron–phonon coupling with its ground state, Boltzmann resistivity and Eliashberg equations, 2 runs (4 atoms): 5.0 min (9×9×9 k-mesh, 3×3×3 q-mesh, 20×20×20 fine k- and q-mesh) and 5.5 min (256 k-points, 32-point q-mesh, 10,976-point fine k- and q-mesh) on 60 vCPUs (Intel Xeon).", "Together these used 11 vCPU-hours."]}}